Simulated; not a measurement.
{"material": "amorphous Si₈₇Zr₁₃ oxide", "nominal_atomic_percent": {"O": 66.67, "Si": 29.0, "Zr": 4.33}, "how_its_cells_were_made": "The learned potential PET-MAD-S 1.6 cooled 6 melts of about 100 atoms (starting temperature 4300 to 4500 K) at 94 to 99 K/ps, with its pressure corrected to DFT's, to 45% of their starting temperature, and then to 300 K in a few ps. VASP, in r²SCAN+rVV10 without spin, then relaxed each glass's atoms and volume at 0 K. Springs kept the hot anions from pairing. So fast a quench leaves more disorder than a real glass has, and the composition may really crystallise or unmix.", "cells": 6, "density": {"method": "The volume that VASP's r²SCAN+rVV10 gave after the learned potential's quench.", "known_error": "It was 4% from the measured density (root mean square) in 45 oxide glasses and dense films.", "caution": "Some of these results are doubtful; see the notes after them.", "g_per_cm3": 2.52, "notes_on_the_results": {"caution": ["In cells 3 and 4, 8.8 to 9.8% of the volume lies over 2.2 Å from any atom, where another cell of this glass has 3%. Such holes can put the density, the conductivity and the dielectric constants far under a dense film's."]}}, "thermal_conductivity": {"method": "Calculated by the harmonic theory of Allen and Feldman, in r²SCAN+rVV10 without spin, by our plane-wave PAW DFT code. That relaxed each cell's atoms again at its volume, to 0.003 eV/Å, and found its force constants by perturbation theory, at 500 eV and Γ. They were interpolated to 4×4×4 wavevectors, with the long-ranged forces of the Born charges. A mode's diffusivity sums its couplings to the others by the heat flux, and we gave that sum's delta function a Gaussian's standard deviation of 1.4 to 1.5 meV, which is four spacings of the lower half of the modes. The modes have Bose–Einstein statistics, and the structure is frozen at every temperature. Anharmonicity, the long free paths of sound waves, any electrons' heat and a film's interfaces are left out.", "known_error": "It usually reads low, and it failed its check on films. For about 55 bulk oxide glasses at room temperature, it gave a median 0.8 of the measured value, and 0.65 to 1.1 for eight in ten. About a quarter of those were measured as diffusivities, which we multiplied by our own heat capacities. For 19 oxide and nitride films the median was 0.8 too, but that range was 0.5 to 1.6, and it predicted the changes between one laboratory's films no better than assuming none. In–Zn and In–Ga–Zn oxides read 0.45 to 0.75, and no oxide of Hf or Zr could be checked. Other temperatures are nearly unchecked, and the cold values can be much lower still, as Si₃N₄'s was at 100 K.", "numerical_tests": "In tests on three to fourteen oxide cells each, other k-points, a higher cutoff or HSE06 moved the value at 300 K by under 2%. Twice the atoms moved Al₂O₃'s by 2%, and SiO₂'s by −1 ± 8%. VASP's force constants, with our own sum, agreed within 3% in two cells.", "cautions": ["Some of these results are doubtful; see the notes after them."], "at_300_k_w_per_m_k": 0.834, "its_standard_error_over_the_cells": 0.02, "by_cell_at_300_k_w_per_m_k": {"1": 0.854, "2": 0.82, "3": 0.782, "4": 0.771, "5": 0.909, "6": 0.87}, "thermal_diffusivity_at_300_k_mm2_per_s": 0.494, "by_temperature_w_per_m_k": {"100 K": 0.442, "150 K": 0.596, "200 K": 0.701, "250 K": 0.777, "300 K": 0.834, "400 K": 0.914, "500 K": 0.964, "600 K": 0.998}, "notes_on_the_results": {"cautions": ["In cells 2, 3 and 6, some interpolated modes away from Γ are imaginary, and are left out.", "In cell 3, halving or doubling the Gaussian changes the value at 100 K by 10%."]}}, "minimum_thermal_conductivity": {"method": "Cahill and Pohl's formula, for comparison, with the speeds of sound from Voigt's averages of VASP's r²SCAN+rVV10 elastic constants. For those a learned potential proposed how the ions follow a strain.", "known_error": "For about 75 oxides and nitrides, the value at 300 K was a median 1.0 times the measured one, and 0.7 to 1.6 for eight in ten. Such cells' Young's moduli average about a fifth under the measured ones, so the speeds are probably a tenth low.", "longitudinal_and_transverse_speeds_km_per_s": [5.12, 3.12], "at_300_k_w_per_m_k": 0.93, "at_high_temperature_w_per_m_k": 1.0}, "thermodynamics": {"method": "Our harmonic sums over the same r²SCAN+rVV10 modes of our DFT code, at constant volume.", "known_error": "They weren't checked against measurements. They leave out anharmonicity, expansion, the glass transition and the configurational entropy.", "heat_capacity_j_per_g_k": {"100 K": 0.249, "150 K": 0.384, "200 K": 0.497, "250 K": 0.59, "300 K": 0.669, "400 K": 0.788, "500 K": 0.869, "600 K": 0.924}, "vibrational_entropy_at_300_k_j_per_k_and_mole_of_atoms": 15.1, "zero_point_energy_mev_per_atom": 99.9}, "vibrations": {"method": "Our sums over the same harmonic r²SCAN+rVV10 modes and Allen–Feldman diffusivities of our DFT code, with the cells pooled. A participation ratio is 1 where all atoms share a mode's energy equally.", "known_error": "They weren't checked against measurements. In four cells of various glasses, VASP's wavenumbers agreed within about 5 cm⁻¹ (root mean square). So small a cell describes the lowest band poorly, and overstates a localised mode's participation ratio.", "columns": ["per cent of the modes", "their mean diffusivity in mm²/s", "per cent of the conductivity at 300 K", "their mean participation ratio at Γ", "per cent of the infrared intensity at Γ, by the Born charges of every cell"], "by_wavenumber_per_cm": {"0 to 100": [7.2, 0.901, 21.3, 0.42, 0.1], "100 to 200": [12.0, 0.752, 28.6, 0.48, 0.5], "200 to 300": [12.4, 0.546, 19.9, 0.45, 1.5], "300 to 400": [13.1, 0.379, 13.0, 0.46, 4.4], "400 to 500": [11.4, 0.291, 7.6, 0.43, 11.1], "500 to 600": [6.1, 0.235, 2.8, 0.33, 3.7], "600 to 700": [5.0, 0.241, 1.9, 0.3, 3.3], "700 to 800": [6.0, 0.275, 2.0, 0.28, 3.3], "800 to 900": [5.6, 0.127, 0.7, 0.17, 7.0], "900 to 1000": [4.5, 0.099, 0.3, 0.11, 18.3], "1000 to 1100": [8.0, 0.198, 0.9, 0.22, 33.4], "1100 to 1200": [6.7, 0.27, 0.7, 0.2, 11.4], "1200 to 1300": [2.0, 0.189, 0.1, 0.09, 2.1]}}, "dielectric_response": {"method": "Perturbation theory in r²SCAN+rVV10 by our DFT code, on a shifted 2×2×2 mesh, with the ions' part from the harmonic modes at Γ. One soft mode can dominate that part in a cell, so these are medians over every cell.", "known_error": "These weren't themselves checked against measurements. In 356 oxide cells both constants were a median 2% above those of a method in VASP, whose static constant erred by about 25% against measured oxides. That one was 1.6 to 1.8 times too high for five of nine films with much La or Zr, and only 0.4 to 0.6 of the four highest measured constants, those of Nb₂O₅, SrTa₂O₆, LaLuO₃ and a bismuth borate.", "electronic_dielectric_constant": 2.32, "static_dielectric_constant": 4.59, "mean_born_charges_e": {"O": -1.71, "Si": 3.32, "Zr": 4.19}}, "run_times": ["r²SCAN+rVV10 relaxation, perturbation theory with a field and Allen–Feldman sums in our DFT code, 6 runs (99 to 102 atoms): 419 to 717 s each on 16 vCPUs (AMD EPYC)."]}